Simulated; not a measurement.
{"formula": "Cs3Br2Cl", "space_group": "Immm", "property": "refractive index and optical absorption", "method": {"name": "r²SCAN+rVV10 by independent particles, moved to HSE06's gap, without excitons, local fields, phonons or spin–orbit coupling", "program": "dft", "known_error": "In our tests on 54 crystals with direct gaps over 1.2 eV, it missed the refractive index measured below the gap by 3% on average, while Abbe numbers were about a quarter too high, and absorption near the edge was often only half the measured."}, "notes": ["The onsets rest on HSE06's gap, which is too narrow in such halides, and leave out excitons, which lower a real edge and so take back part of that error. In our tests on five, that gap lay from 1.5 eV under the measured edge of absorption to 0.3 above it.", "The remaining notes are on the crystal's structure and ground state.", "The gap of a halide in r²SCAN+rVV10 is typically 25 to 35% too narrow, by our tests."], "caution": "Some of these results are doubtful; see the notes after them.", "structure": {"cell": {"a": 5.032, "b": 7.132, "c": 15.111}, "sites": [["Cs", "2a", 0, 0, 0], ["Cs", "4i", 0, 0, 0.3413], ["Br", "4j", 0.5, 0, 0.1692], ["Cl", "2d", 0.5, 0, 0.5]], "relaxed_in": "r²SCAN+rVV10", "starting_structure": "a calculated one from the Alexandria database"}, "values": {"refractive_index_at_long_wavelengths": 1.61, "electronic_permittivity": 2.59, "refractive_index_at_589_nm": 1.63, "birefringence_at_long_wavelengths": 0.001, "birefringence_at_589_nm": 0.001, "abbe_number": 40, "onset_of_direct_absorption_at_1_per_μm_eV": 5.7, "onset_above_band_gap_eV": 0.07, "onset_of_direct_absorption_at_10_per_μm_eV": 6.21, "direct_absorption_at_589_nm_per_μm": 0, "efficiency_of_an_ideal_solar_cell_0.5_μm_thick_by_direct_absorption_percent": 0.0}, "ground_state": {"method": "r²SCAN+rVV10", "program": "dft", "energy_above_hull_meV_per_atom": 44, "magnetic_order": "none"}, "notes_on_the_results": {"notes": ["Every transition is moved up by 0.71 eV, which makes the least direct gap 5.63 eV, as in HSE06. That is also its band gap.", "The transition across r²SCAN+rVV10's least direct gap, at Γ, is allowed: its Kane energy 2|p|²/m is 1.46 eV, as a mean over polarisations (0.00 along a, 4.4 along b and 0.00 along c). Another strong transition lies only 0.08 eV higher, and isn't counted.", "Some polarisation reaches 1 per μm at 5.65 eV, and at 5.74 eV all of them do, a spread of 0.09 eV. By axis, it is first reached at 5.70 eV along a, 5.65 eV along b and 5.74 eV along c.", "Up to 13 eV, the mean ε₂, smoothed by 0.1 eV, has peaks of 2.8 at 8.0 eV, 3.6 at 9.4 eV and 3.0 at 10.3 eV.", "Spin–orbit coupling, which is left out, narrows the least direct gap by 0.14 eV, and may move the onsets by as much."]}, "run_times": {"this_property": ["HSE06 single point with band energies (6 atoms, 32 k-points, bands at 4 k-points): 16 s on 16 vCPUs (Intel Xeon).", "r²SCAN+rVV10 single point with independent-particle optics (6 atoms, 64 k-points, 32-point k-mesh for the optics, 69 bands, k·p interpolation between the k-points): 23 s on 4 vCPUs (Intel Xeon).", "r²SCAN+rVV10 single point with independent-particle optics (6 atoms, 64 k-points, 1 k-point for the optics, 24 empty bands): 20 s on 4 vCPUs (Intel Xeon).", "Together these used 7.1 vCPU-minutes."]}}